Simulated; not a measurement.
{"formula": "Y2RhSi", "space_group": "Amm2", "property": "relaxed structure and formation energy", "method": {"name": "r²SCAN", "program": "dft", "known_error": "On alloys and other crystals with few anions or none in our tests, it missed measured formation enthalpies by 0.05 eV per atom and volumes by 1.5% on average. Its competing phases and elements may have used any of our builds. Put on one zero, their energies agreed within 0.13 meV per atom in nine of ten, but about one magnetic run in fifty ended in another state."}, "notes": ["A learned potential took the relaxation's first steps, and DFT finished it. No distortion of lower symmetry was looked for, except any that an order of spins or orbitals brings, so the crystal may be unstable against one.", "The hull is built from a list of measured and predicted phases of these elements, in the same method. Most of those were relaxed by a learned potential and then loosely by DFT, which in a few left the potential's cell as it was.", "In our tests the cohesive energies of 22 transition metals missed by 0.4 eV per atom on average, and a compound carries its elements' errors in proportion.", "The states at the Fermi level are averaged over about 0.1 eV.", "A label such as Y1 counts that element's sites, in the structure's order.", "The formation energy is relative to hcp Y (ferromagnetic in r²SCAN, unlike the real metal; the moments lower that metal by about 40 meV per Y atom), fcc Rh and diamond Si.", "Our list of phases has no other structure of this formula, so none was compared."], "structure": {"cell": {"a": 3.998, "b": 4.14, "c": 10.601}, "sites": [["Y", "2a", 0, 0, 0], ["Y", "2b", 0.5, 0, 0.2807], ["Rh", "2a", 0, 0, 0.7149], ["Si", "2b", 0.5, 0, 0.5736]], "relaxed_in": "r²SCAN", "before_relaxation": {"source": "a calculated one from the Alexandria database", "space_group": "Amm2", "cell": {"a": 4.024, "b": 4.144, "c": 10.579}, "sites": [["Y", "2a", 0, 0, 0], ["Y", "2b", 0.5, 0, 0.282], ["Rh", "2a", 0, 0, 0.7157], ["Si", "2b", 0.5, 0, 0.5725]]}}, "values": {"formation_energy_eV_per_atom": -0.891, "energy_above_hull_meV_per_atom": 31, "cohesive_energy_eV_per_atom": 5.48, "band_gap_eV": 0.0, "states_at_fermi_level_per_eV_per_atom": 0.59, "unenhanced_sommerfeld_coefficient_mJ_per_K2_per_mol_of_atoms": 1.39, "density_g_per_cm3": 5.85, "volume_Å3_per_atom": 21.93, "magnetic_order": "none", "dimensions_of_bonding": 3, "is_polar": true, "nearest_neighbours_Å": {"Rh–Si": 2.5, "Y–Rh": 2.96, "Y–Si": 2.98}, "neighbours": {"Y1": "4 Si at 2.98 Å, 3 Rh (1 at 3.02 and 2 at 3.08 Å) and 6 Y (2 at 3.58 and 4 at 3.70 Å)", "Y2": "4 Rh at 2.96 Å, 3 Si (2 at 3.02 and 1 at 3.11 Å) and 6 Y (2 at 3.58 and 4 at 3.70 Å)", "Rh": "2 Si at 2.50 Å (106° apart) and 7 Y (4 at 2.96, 1 at 3.02 and 2 at 3.08 Å)", "Si": "2 Rh at 2.50 Å (106° apart) and 7 Y (4 at 2.98, 2 at 3.02 and 1 at 3.11 Å)"}, "shortest_distances_of_other_pairs_Å": {"Rh–Rh": 4.0, "Si–Si": 4.0}, "lowest_mixture_of_other_formulas": [{"formula": "Y4Rh4Si3", "space_group": "C2/c", "share_of_atoms": 0.478, "formation_energy_eV_per_atom": -1.093, "structure_is_by_analogy": true}, {"formula": "Y5Si3", "space_group": "P6_3/mcm", "share_of_atoms": 0.319, "formation_energy_eV_per_atom": -0.784, "structure_is_from": "the Materials Project"}, {"formula": "Y5Rh3", "space_group": "P4/ncc", "share_of_atoms": 0.203, "formation_energy_eV_per_atom": -0.737, "structure_is_by_analogy": true}], "energy_above_that_mixture_meV_per_atom": 31}, "notes_on_the_results": {"notes": ["No lower state came from starting with parallel spins."]}, "run_times": {"relaxation_and_ground_state": ["The learned potential PET-MAD, first guess at the structure, which DFT may not use (4 atoms): 13 s on 4 vCPUs (AMD EPYC).", "r²SCAN single point, 4 runs (4 atoms): from 5 s (420 k-points, light settings) to 13 s (120 k-points, spin-polarised) on 4 vCPUs, summing to 36 s.", "r²SCAN relaxation, 2 runs (4 atoms, 7 steps): 12 s (480 k-points) and 2.2 min (2,496 k-points) on 4 vCPUs.", "r²SCAN single point with band energies (4 atoms, 480 k-points, bands at 375 k-points): 14 s on 4 vCPUs (AMD EPYC 9R45).", "Together these used 14 vCPU-minutes."]}}